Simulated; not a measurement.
{"material": "amorphous Ta₅₃La₂₉Pb₁₈ oxide", "family": "optical oxide films and glasses", "design": {"base": "Ta", "second": "Pb", "second_percent": 18, "third": "La", "third_percent": 29, "fourth": null, "fourth_percent": 0}, "nominal_atomic_percent": {"La": 9.86, "O": 65.99, "Pb": 6.12, "Ta": 18.03}, "method": "One cell of this glass, which learned potentials quenched from the melt and DFT then relaxed. One cell's values scatter about the glass's. Springs kept the hot anions from pairing. So fast a quench leaves more disorder than a real glass has, and the composition may really crystallise or unmix. VASP then calculated the cells in r²SCAN+rVV10 at one k-point, without spin. A cell counts as relaxed if no force is over 0.15 eV/Å. A learned potential proposes how the ions follow a strain or a field, and directions in which it slides are pinned. That can leave one cell's modulus a fifth too high. The moduli are Voigt's averages, an upper bound. Neighbours are counted within 1.32 times the cation's usual distance to its three nearest anions, and their means are over the cations. The mean bond length averages each kind of bond's median. The formation energy is from the elements' crystals and molecules, whose runs had their own cutoff and k-meshes, with no correction. The electrons' responses are plain r²SCAN's. The spectrum is of independent electrons on a finer mesh, with the empty bands raised by HSE06's shift. Tauc's line is fitted where α is 30,000 to 200,000 per cm, and no gap is given where it ends well below the cells' lowest transitions. The index is at 633 nm, from ε∞ in a finite field, with that spectrum's dispersion.", "check_against_measurements": {"summary": "Against measurements on dense films and bulk glasses of oxides and oxynitrides, this method's mean error, and its root-mean-square error in a change, were: density 1% low and 5% (45 cases); Young's modulus 18% low and 21% (29 cases); index 1% high and 3% (34 cases); dielectric constant κ 3% low and 37% (76 cases); Tauc gap 13% low and 23% (31 cases, and 1 with no value). Over amorphous materials of all sorts, they were 1% high and 2% for 50 bond lengths, and 1% high and 13% for 53 coordination numbers. No formation energy or thermal conductivity was compared.", "properties": {"density": {"bar": "met", "least_change_taken_as_resolved": "12%"}, "Young's modulus": {"bar": "missed, with an error in a change of 21% (23% among films), against a bar of 11% and 64% for predicting no change", "least_change_taken_as_resolved": "26%"}, "refractive index": {"bar": "missed, with an error in a change of 4.1% among films, against a bar of 3.5% and 19% for predicting no change", "least_change_taken_as_resolved": "7%"}, "dielectric constant κ": {"bar": "missed, with an error in a change of 37% (45% among films), against a bar of 15% and 90% for predicting no change", "least_change_taken_as_resolved": "57%"}, "Tauc gap": {"bar": "missed, with an error in a change of 23%, against a bar of 9% and 39% for predicting no change", "least_change_taken_as_resolved": "26%"}, "mean bond length": {"bar": "missed, with an error in a change of 2.7% among films, against a bar of 2% and 22% for predicting no change", "least_change_taken_as_resolved": "4%"}, "mean coordination number": {"bar": "missed, with an error in a change of 13% (15% among films), against a bar of 10% and 69% for predicting no change", "least_change_taken_as_resolved": "17%"}}}, "atoms_in_the_cell": {"La": 10, "O": 66, "Pb": 6, "Ta": 18}, "density_g_per_cm3": 7.43, "youngs_modulus_gpa": 68.219, "mean_coordination": 6.265, "mean_bond_length_angstrom": 2.246, "formation_energy_ev_per_atom": -3.09, "static_dielectric_constant": 20.1, "refractive_index": 2.085, "tauc_gap_ev": 4.235, "bulk_modulus_gpa": 69.603, "shear_modulus_gpa": 25.519, "electronic_dielectric_constant": 4.177, "hse06_gap_between_levels_at_gamma_ev": 4.488, "failures": [], "structure_from_the_learned_potential": {"cubic_cell_side_angstrom": 11.67, "positions_angstrom": {"La": [[7.161, 9.6, 7.597], [0.734, 5.77, 9.739], [3.719, 9.312, 3.221], [9.346, 10.316, 4.502], [9.492, 3.635, 8.758], [10.812, 3.222, 0.816], [1.081, 9.715, 9.473], [5.801, 4.503, 2.846], [10.595, 3.696, 4.801], [4.527, 1.31, 5.897]], "O": [[9.208, 6.009, 5.205], [9.303, 1.258, 8.595], [9.059, 10.706, 6.881], [1.625, 8.988, 7.016], [11.498, 11.216, 5.46], [7.958, 8.632, 9.647], [3.284, 5.169, 10.332], [2.249, 7.582, 10.237], [2.738, 10.515, 5.307], [11.042, 7.902, 9.644], [6.058, 3.436, 5.203], [8.587, 3.652, 6.497], [2.463, 1.158, 7.193], [4.453, 5.918, 1.319], [1.364, 2.978, 5.131], [5.091, 5.645, 8.567], [10.889, 10.375, 2.527], [6.626, 0.827, 4.516], [4.676, 2.723, 8.621], [11.312, 2.408, 7.128], [8.952, 8.259, 2.982], [2.487, 8.047, 1.436], [6.721, 1.656, 7.157], [2.688, 6.227, 7.971], [10.893, 4.19, 10.495], [6.913, 0.22, 0.646], [8.811, 1.99, 0.573], [0.522, 10.096, 0.121], [10.308, 5.273, 2.18], [4.681, 7.516, 10.769], [1.525, 5.609, 0.522], [5.052, 10.68, 6.611], [5.863, 8.484, 2.689], [6.746, 4.105, 0.578], [9.009, 7.763, 7.42], [8.255, 11.236, 2.703], [3.846, 8.137, 5.352], [6.257, 11.461, 9.182], [6.228, 6.231, 4.462], [5.398, 1.645, 10.88], [11.581, 11.249, 8.237], [5.002, 11.078, 2.485], [11.505, 0.989, 0.405], [11.009, 8.502, 5.574], [1.264, 8.88, 3.736], [3.246, 3.872, 6.723], [1.725, 3.693, 8.705], [9.384, 1.28, 5.52], [9.139, 6.998, 11.563], [2.236, 1.908, 1.492], [0.374, 3.347, 2.863], [10.61, 5.824, 7.986], [7.63, 6.267, 2.192], [3.391, 9.291, 8.725], [8.449, 3.164, 3.79], [3.36, 1.453, 3.995], [5.121, 8.094, 7.632], [11.266, 7.704, 1.634], [6.15, 2.18, 2.092], [7.417, 8.892, 5.132], [8.28, 5.694, 9.364], [2.047, 10.773, 2.048], [2.534, 11.65, 10.796], [3.279, 4.224, 3.243], [7.481, 2.709, 9.934], [0.211, 5.707, 5.632]], "Pb": [[2.623, 5.901, 5.653], [6.759, 6.166, 11.176], [5.023, 11.011, 11.115], [9.392, 11.333, 0.614], [0.922, 5.962, 2.634], [6.922, 5.412, 6.494]], "Ta": [[1.548, 2.686, 7.039], [9.414, 6.849, 1.708], [0.937, 9.747, 5.427], [0.563, 9.344, 1.859], [3.14, 6.653, 0.272], [10.259, 0.466, 7.27], [7.136, 7.703, 3.685], [7.721, 2.374, 5.3], [6.953, 2.286, 0.235], [9.241, 7.35, 9.299], [2.234, 2.736, 3.293], [6.251, 1.652, 8.969], [3.942, 7.385, 9.037], [3.717, 9.387, 6.733], [10.428, 6.799, 6.301], [1.578, 0.329, 0.648], [3.686, 4.368, 8.64], [6.532, 0.364, 2.62]]}}, "structure_relaxed_by_dft": {"cubic_cell_side_angstrom": 11.578, "positions_angstrom": {"La": [[7.092, 9.53, 7.516], [0.813, 5.738, 9.688], [3.716, 9.308, 3.217], [9.225, 10.268, 4.41], [9.419, 3.76, 8.73], [10.935, 3.139, 0.805], [1.092, 9.725, 9.395], [5.757, 4.39, 2.897], [10.364, 3.695, 4.753], [4.349, 1.227, 5.887]], "O": [[9.219, 5.954, 5.232], [8.726, 1.33, 8.397], [8.913, 10.707, 6.735], [1.575, 9.046, 7.005], [11.35, 11.282, 5.541], [7.99, 8.769, 9.65], [3.414, 5.236, 10.249], [2.258, 7.558, 10.221], [2.745, 10.503, 5.31], [11.047, 7.922, 9.557], [5.687, 3.12, 4.994], [8.074, 3.704, 6.641], [2.325, 1.035, 7.321], [4.475, 5.915, 1.397], [1.355, 2.814, 5.209], [5.119, 5.588, 8.425], [10.846, 10.357, 2.529], [6.714, 0.681, 4.396], [4.959, 2.755, 8.514], [11.126, 2.435, 7.271], [8.949, 8.135, 3.051], [2.485, 8.018, 1.491], [6.53, 1.414, 6.909], [2.669, 6.171, 7.915], [10.812, 4.246, 10.465], [6.969, 0.238, 0.535], [8.844, 2.024, 0.602], [0.591, 10.022, 0.116], [10.262, 5.195, 2.232], [4.707, 7.498, 10.73], [1.592, 5.521, 0.557], [5.021, 10.558, 6.576], [5.825, 8.411, 2.728], [6.624, 4.104, 0.623], [9.027, 7.744, 7.42], [8.212, 10.998, 2.524], [3.758, 8.043, 5.319], [6.455, 11.314, 9.07], [6.217, 6.115, 4.519], [5.564, 1.591, 10.612], [11.207, 11.29, 8.354], [4.964, 10.962, 2.234], [11.432, 0.948, 0.151], [10.932, 8.545, 5.545], [1.276, 8.888, 3.753], [3.217, 3.713, 6.753], [1.839, 3.578, 8.803], [9.293, 1.514, 5.49], [9.161, 6.991, 11.476], [2.021, 1.974, 1.457], [0.274, 3.272, 2.992], [10.672, 5.755, 7.902], [7.585, 6.221, 2.162], [3.384, 9.195, 8.693], [8.17, 3.363, 3.851], [3.306, 1.322, 3.872], [5.101, 8.009, 7.581], [11.232, 7.639, 1.682], [6.134, 2.112, 2.031], [7.392, 8.76, 5.148], [8.214, 5.793, 9.244], [2.057, 10.753, 2.031], [2.6, 0.019, 10.653], [3.174, 4.151, 3.263], [7.519, 2.913, 9.916], [0.321, 5.751, 5.518]], "Pb": [[2.749, 5.79, 5.589], [6.69, 6.158, 11.257], [5.098, 10.909, 10.957], [9.31, 11.195, 0.454], [0.984, 5.902, 2.707], [7.012, 5.818, 6.777]], "Ta": [[1.487, 2.606, 7.132], [9.405, 6.78, 1.729], [0.9, 9.811, 5.413], [0.607, 9.295, 1.883], [3.166, 6.624, 0.324], [10.025, 0.566, 7.212], [7.095, 7.572, 3.693], [7.436, 2.416, 5.304], [6.989, 2.318, 0.189], [9.21, 7.436, 9.344], [2.149, 2.645, 3.331], [6.619, 1.578, 8.793], [3.926, 7.267, 9.009], [3.675, 9.284, 6.721], [10.463, 6.795, 6.269], [1.579, 0.324, 0.559], [3.793, 4.221, 8.596], [6.514, 0.301, 2.517]]}}, "run_times": ["melt and quench on the learned potential PET-MAD-S 1.6 (with VASP's single points, to correct its pressure), 6 runs (100 atoms): 7,825 to 8,417 s each on 4 vCPUs (AMD EPYC).", "r²SCAN+rVV10 relaxation in VASP, 6 runs (100 atoms): 715 to 7,892 s each on 16 vCPUs (AMD EPYC, Intel Xeon).", "r²SCAN response to a field in VASP, 4 runs (100 atoms): 3,081 to 5,934 s each on 16 vCPUs (AMD EPYC, Intel Xeon).", "r²SCAN response to a field in VASP (again, by damped steps, as the Born charges had missed their sum rule), 2 runs (100 atoms): 2,311 to 3,786 s each on 16 vCPUs (AMD EPYC, Intel Xeon).", "r²SCAN+rVV10 force constants in VASP, 4 runs (100 atoms): 893 to 1,730 s each on 16 vCPUs (AMD EPYC, Intel Xeon).", "r²SCAN+rVV10 elastic constants in VASP, 6 runs (100 atoms): 1,178 to 6,202 s each on 16 vCPUs (AMD EPYC, Intel Xeon).", "HSE06 levels in VASP, 4 runs (100 atoms): 517 to 595 s each on 16 vCPUs (AMD EPYC).", "r²SCAN optical spectrum in VASP, 4 runs (100 atoms): 801 to 1,783 s each on 16 vCPUs (AMD EPYC, Intel Xeon).", "r²SCAN response to a field in VASP (again, by damped steps, as the Born charges had missed their sum rule), with no result: 6,379 s on 16 vCPUs (AMD EPYC)."]}